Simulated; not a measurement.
{"formula": "Sc2RhAg", "space_group": "P4/mmm", "property": "Bader charges", "method": {"name": "r²SCAN, with Bader's analysis of the density", "program": "our DFT code", "known_error": "In our tests on over 100 crystals, our DFT code's and VASP's mean charges of an element differed by 0.01 e in the median, and by about 0.3 e at most, in perchlorates, where our DFT code's match a calculation with all the electrons."}, "notes": ["A Bader charge is not an oxidation state: in a salt it's usually smaller, and in an alloy it also counts how the atoms share the space.", "Our own script averages the atoms' charges, and gives any maximum of the density on a bond between two like atoms of a non-metal or metalloid to those atoms.", "Electrons between the atoms, as in an electride, count as an atom's unless the density has a maximum there."], "caution": "The crystal's structure or ground state is in some doubt; see the notes after the results.", "values": {"mean_charges_e": {"Sc": 1.57, "Rh": -1.79, "Ag": -1.35}, "mean_basin_volumes_Å3": {"Sc": 11.0, "Rh": 26.2, "Ag": 24.1}}, "structure": {"cell": {"a": 4.715, "c": 3.255}, "sites": [["Sc", "2e", 0, 0.5, 0.5], ["Rh", "1a", 0, 0, 0], ["Ag", "1c", 0.5, 0.5, 0]], "relaxed_in": "r²SCAN", "starting_structure": "a calculated one from the Alexandria database"}, "ground_state": {"method": "r²SCAN", "program": "our DFT code", "energy_above_hull_meV_per_atom": 58, "magnetic_order": "none"}, "notes_on_the_results": {"notes": ["The remaining notes are on the crystal's structure and ground state.", "Another structure of this formula, one from Alexandria in space group P4/mmm too but with its atoms arranged differently, lies 46 meV per atom below the crystal."]}, "run_times": {"this_property": ["Our DFT code, r²SCAN single point with Bader charges (4 atoms, 2,744 k-points): 12 s on 4 vCPUs (Intel Xeon)."]}}